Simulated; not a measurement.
{"formula": "Mo3(PO4)4", "space_group": "P2_1/c", "property": "orbital make-up of the electronic states", "method": {"name": "r²SCAN+U (U = 2.7 eV on Mo), with Löwdin's projections of the states", "program": "our DFT code", "known_error": "In our tests on eleven compounds of Cr to Ni, VASP's U, which acts on other orbitals than our DFT code's, gave the d states 1 to 9 points more of the valence edge, in one made the lowest empty state another band's, and moved the d states' centre up by up to 0.4 eV and the anion's p down by up to 0.6 in the five where those were compared, while another choice of orbitals often changes a share by 10 to 60% of itself."}, "notes": ["Our DFT code projects the states on free atoms' orbitals, made orthogonal by Löwdin's method, and our own script averages over energy, so counts and shares are approximate.", "A shell's centre is the mean energy of the middle 80% of its filled states, over all its element's atoms, and its marks are the means around their 10% and 90% points. Its count includes its share of the bonds, so a formally empty shell has one too.", "What a shell has below the lowest energy that is counted, as in the 2s bands of N, O and F, is left out, so its count can be short.", "Energies are from the valence-band top, and states are counted down to −12 eV. A shell may have gaps between its marks, so its centre is a mean and needn't be a level. Weight in a distant band can pull a mark far out, and the centre too.", "The U lowers the filled states of the shell that it acts on and raises the empty ones, so these figures depend on its size.", "The shares of the highest filled and the lowest empty state are means over any states that are degenerate with them. Those within 0.3 eV can differ, since a flatter band nearby can outweigh that state.", "The rest of the states lies in shells that aren't named, such as most elements' outer s, or in no orbital, as between the atoms. Most metals' empty p shells aren't projected on, so their neighbours' counts and shares take in part of that weight.", "The remaining notes are on the crystal's structure and ground state.", "The gap in r²SCAN+U may be too narrow, but a U on Mo or W can also open a gap in a crystal that is really a metal.", "r²SCAN+U can choose the wrong magnetic order, or give one to a crystal that really has none."], "caution": "The crystal's structure or ground state is in some doubt; see the notes after the results.", "structure": {"cell": {"a": 8.603, "b": 5.097, "c": 15.588, "beta": 117.56}, "sites": [["Mo", "2a", 0, 0, 0], ["Mo", "4e", 0.3117, 0.0509, 0.2977], ["P", "4e", 0.0367, 0.507, 0.1498], ["P", "4e", 0.4311, 0.0241, 0.1173], ["O", "4e", 0.0121, 0.6646, 0.9395], ["O", "4e", 0.0759, 0.7063, 0.633], ["O", "4e", 0.122, -0.0011, 0.3297], ["O", "4e", 0.1987, 0.0986, 0.7353], ["O", "4e", 0.2501, 0.0656, 0.0312], ["O", "4e", 0.4156, 0.0053, 0.2116], ["O", "4e", 0.4431, 0.7336, 0.3787], ["O", "4e", 0.5004, 0.75, 0.6043]], "relaxed_in": "r²SCAN+U (U = 2.7 eV on Mo)", "starting_structure": "a calculated one from the Alexandria database"}, "values": {"filled_shells": {"Mo 4d": {"electrons_per_atom": 3.7, "centre_eV": -4.19, "lower_mark_eV": -8.3, "upper_mark_eV": -0.5}, "P 3p": {"electrons_per_atom": 1.0, "centre_eV": -6.65, "lower_mark_eV": -8.0, "upper_mark_eV": -3.5}, "O 2p": {"electrons_per_atom": 5.0, "centre_eV": -4.41, "lower_mark_eV": -8.1, "upper_mark_eV": -2.0}}, "shares_within_0.3_eV_of_the_valence_band_top_percent": {"O 2p": 48, "Mo 4d": 47, "P 3p": 1, "the rest": 4}, "shares_within_0.3_eV_of_the_conduction_band_bottom_percent": {"Mo 4d": 69, "O 2p": 24, "P 3p": 3, "the rest": 5}, "shares_of_the_highest_filled_state_percent": {"O 2p": 52, "Mo 4d": 45, "P 3p": 1, "the rest": 3}, "shares_of_the_lowest_empty_state_percent": {"Mo 4d": 70, "O 2p": 23, "P 3p": 3, "the rest": 5}, "other_spins_edge_below_the_valence_band_top_eV": 1.65, "other_spins_edge_above_the_conduction_band_bottom_eV": 1.13, "top_and_bottom_have_opposite_spins": false}, "ground_state": {"method": "r²SCAN+U", "program": "our DFT code", "energy_above_hull_meV_per_atom": 52, "magnetic_order": "ferromagnetic"}, "notes_on_the_results": {"notes": ["The remaining notes are on the crystal's structure and ground state.", "Learned potentials relaxed some other structures of this formula and put them higher, and DFT didn't calculate them, so one may still be lower.", "The electrons with a U may settle in several states, and this is the lowest that a search found in this cell."]}, "run_times": {"this_property": ["Our DFT code, r²SCAN+U single point with density of states (46 atoms, 45 k-points, 308-point k-mesh for the density of states, spin-polarised): 5.4 min on 16 vCPUs (AMD EPYC)."]}}